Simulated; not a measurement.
{"film": "amorphous In–Ga oxide (In:Ga = 1:1)", "defect": "one added H", "series": "Added H atoms in amorphous In–Ga oxide (In:Ga = 1:1), from site to site", "method": "Plane-wave PAW DFT in our DFT code, at the one k-point (¼, ¼, ¼) and at the film's own fixed lattice. r²SCAN found the structures, with the middle of a smooth cutoff at 330 eV in the searches and then at 540 eV. HSE06, DD-PBE0 and HISS are single points at those structures, at 510 eV. DD-PBE0 has 1/ε∞ = 0.275 of exact exchange, by the film's calculated ε∞, and HISS is a double range-separated hybrid. An even number of electrons was relaxed without spin, and then tested for a lower magnetic state in r²SCAN, but in the hybrids only at saddles with a narrow gap. \"HSE06, relaxed\" is no single point, but has each structure converged again in HSE06. At each charge DFT relaxed starting structures about the site, and for a full shell that stayed there a learned potential proposed more. The lowest form at the site was taken, which needn't be the lowest in the cell. Where hops were searched, it then settled, step by step, into any lower minimum that it reaches with its electrons kept, either over less than 0.2 eV or, if that minimum is no hop away, by a way no higher than its lowest hop. Values are for the settled form unless they say otherwise. H was searched throughout one sphere, of radius 3.5 Å about an O, so its forms lie at different places. At +1 it's a hydroxyl. At −1 it was searched as H⁻ on metal, and separately as a hydroxyl beside two electrons that metals trap within 4.2 Å of the H, and a level takes the lower of those in each method unless it says otherwise. That second search mostly began by drawing two metals together as the O between them made way. It had no learned potential, hops or settling, so how fast its form arises is unknown, and charge 0 wasn't started from it. A hop moves an O or H by over 1.5 Å to another site, or changes what an H is bonded to. It keeps any trapped electrons at every minimum and saddle on its way, and in r²SCAN has a barrier back of at least 0.15 eV. Its barrier is r²SCAN's highest saddle over the start, with no zero-point energy or correction for images. Where it has several, those within 0.1 eV of that one were tested too, and some lower ones, as where its prefactor is large. Its rate adds the waiting time over any of them that lengthens the wait by a quarter or more in some method. An untested one may still be the slowest. A rate is along that one way, and counts no time in any minimum but the start. A hop's end may fall further. A single hop may be undone, so these aren't the activation energies of diffusion. Climbing-image nudged elastic bands (NEBs) ran towards the likeliest neighbouring minima. A saddle was sought at each hump, and any that converged was relaxed down both sides, until saddles, or NEBs with no hump, joined the two ends, or a few rounds had run. The lowest hops found are given, with each sort of end in turn. Rates are from harmonic transition-state theory with quantum modes and no thermal expansion, times Skodje and Truhlar's tunnelling factor for a parabolic barrier. A prefactor is one saddle's rate divided by exp(−barrier/kT), so it includes the zero-point energy, which the barrier leaves out. Every method's rate has r²SCAN's prefactor, in which any other mode within 15 cm⁻¹ of zero counts as 15. The modes are the whole cell's, at the lower cutoff. Structures and charges are r²SCAN's. In, Ga and Zn count as bonded to O within 2.65, 2.35 and 2.5 Å, and to H within 2.45, 2.2 and 2.25. A bond to O is broken or made if it passes that by 0.15 Å on both sides. Coordinates are in Å from the O, the vacant site, the H or the middle of two H.", "film's_making": "The film is modelled by 8 cubic, periodic and stoichiometric cells of 180 atoms, with no surface and no hydrogen of their own. A learned potential cooled each from a melt, at 10 K/ps from 1,900 to 700 K, at no pressure. r²SCAN relaxed the cells to zero pressure, though a cube keeps a shear stress of about 1 GPa, and aged them: it put a vacancy (neutral, and +2) or a proton at each O, or a hydride beside each metal atom, relaxed, undid that and relaxed again, and kept any form that was over 0.04 eV lower with no O–O or metal–metal bond. A wider search can still find lower ones. A sputtered or ALD film isn't made so, and its structure may differ.", "known_errors": "At 34 sites r²SCAN's search was repeated with twice the effort and another seed. Of their 50 lowest barriers, 37 stayed within 0.05 eV. The rest moved by a median of 24%, and three several-fold, mostly as the defect began in another form. At the full cutoff and with opposite finite differences, 12 hops' r²SCAN prefactors moved by 0.08 of a decade (root mean square; 20%), but the harmonic approximation itself wasn't tested. Converged again in cells eight times as large, in r²SCAN at the lower cutoff, 61 barriers moved by 0.10 eV (root mean square; 12% of their mean), and most where the defect rearranges the film widely. Nine more had saddles whose filled level lay over r²SCAN's conduction edge or within 0.3 eV of it, and at least four of those ionised. Even with their electrons kept at the defect, the nine fell by 25% on average (17% in HSE06 at those structures), and two by over 75%. At the same structures, 31 r²SCAN barriers differed in VASP by 0.05 eV (root mean square; 6%). Against the RPA at the same structures, 36 barriers of defects with H were on average 12% lower in r²SCAN, and 7 to 8% in HSE06 and DD-PBE0, while HISS's scattered by 12%. For 24 of bare vacancies, the root mean square difference was 5% in HSE06 and DD-PBE0, 10% in r²SCAN and 14% in HISS. ", "lab_check": "We found no measurement of single hops in a film, or of H⁻'s, so only H⁺'s long-range diffusion was tested. For H⁺ in crystalline In₂O₃, HSE06's diffusivity at 450 °C was 6 times the measured one, within our bar of 30 times, but its activation energy was 44% (0.21 eV) too high, which misses our bar of 25%. In amorphous InGaZnO₄, HSE06's diffusivity (a geometric mean of eight cells) was off from four measured ones by a factor of 12 (from the logarithms' root mean square), within the bar of 30, being about 12 times too low at 100 °C and 19 times too high at 400. Its activation energy was 54% (0.44 eV) over the slope through those four, which misses the bar of 25%, and the other methods' were 46 to 68% over. The search was widened after the first comparison, in which HSE06 had a factor of 14 and 61%. The four are from one study, by way of a later paper's figure, of films rich in H whose ratio we took to be 1:1:1, and don't lie on one line: deuterium's slope up to 200 °C is 0.89 eV, and H's from 300 °C is 1.29. In crystalline ZnO, where we set no bar as measured slopes disagree, HSE06's diffusivity at 300 °C was about 85 times two measured ones, which traps may lower. Models of films' anneals and transistors' drift that were built on like calculations have missed their tests against measurements.", "cell": {"atoms": "In36 Ga36 O108", "side_Å": 13.21, "film's_density_g/cm³": 6.02}, "site": "cell 2, site 133, an O that was chosen at random, apart from its cell's others", "charges": [{"charge": "+1", "start": {"hydrogen_is": "a hydroxyl", "hydrogen": [{"nearest_O_Å": 0.981, "next_O_Å": 1.78, "between_those_O_Å": 2.65, "nearest_O's_metals": "In at 2.18 Å (6 O), In at 2.19 Å (6 O)", "Bader_charge_e": 0.62}]}, "search": "15 relaxations at neighbouring places, 31 NEBs and 35 saddles", "hops": [{"hop": "the proton moves to another O", "saddles_on_the_way": 1, "H_moves_Å": [2.01], "film's_change": {"furthest_move": "O by 0.61 Å", "move_over_0.5_Å": "3 O, 1 In and 1 Ga", "bonds_broken": "1 In–O and 1 Ga–O", "bonds_made": "3 In–O and 1 Ga–O"}, "saddle": {"its_unstable_mode_moves_most": "H", "hydrogen": [{"nearest_O_Å": 1.206, "next_O_Å": 1.34, "between_those_O_Å": 2.54, "nearest_O's_metals": "Ga at 1.98 Å (5 O), In at 2.13 Å (6 O), In at 2.41 Å (6 O)", "Bader_charge_e": 0.61}], "atoms_within_3.5_Å_of_the_moving_H_xyz": "H 0.00 0.00 0.00; O 0.53 0.00 1.09; O -0.47 0.18 -1.24; In 1.24 1.53 -1.36; O -1.55 -1.82 0.14; In -1.16 -0.65 2.22; O 1.32 -2.46 -0.05; Ga 1.70 1.35 1.92; O -2.18 1.84 0.59; In -1.42 -1.64 -2.14; O 2.49 -0.25 -1.81; In -1.98 1.81 -1.54; O -0.30 2.96 -0.88; O 2.53 1.95 0.32; In 1.83 -1.85 1.92; O 0.22 2.52 2.27; Ga -0.88 3.20 0.91; Ga 2.23 -2.11 -1.57", "imaginary_wavenumber_cm⁻¹": 1180}, "end": {"hydrogen_is": "a hydroxyl", "hydrogen": [{"nearest_O_Å": 0.992, "next_O_Å": 1.76, "between_those_O_Å": 2.61, "nearest_O's_metals": "Ga at 1.97 Å (5 O), In at 2.14 Å (6 O), In at 2.39 Å (6 O)", "Bader_charge_e": 0.62}]}, "end_over_the_start_eV": {"r²SCAN": 0.68, "HSE06": 0.61, "DD-PBE0": 0.6, "HISS": 0.53, "HSE06, relaxed": 0.63}, "barrier_eV": {"r²SCAN": 1.18, "HSE06": 1.23, "DD-PBE0": 1.24, "HISS": 1.29, "HSE06, relaxed": 1.21}, "barrier's_range_across_methods": {"eV": 0.11, "percent_of_their_mean": 9}, "zero-point_change_eV": -0.14, "rates": {"100 °C": {"prefactor_THz": 1600.0, "log10_of_the_rate_per_second": {"r²SCAN": -0.8, "HSE06": -1.5, "DD-PBE0": -1.6, "HISS": -2.2, "HSE06, relaxed": -1.1}, "range_in_decades": 1.5, "H's_rate_over_D's": 6.5}, "250 °C": {"prefactor_THz": 310.0, "log10_of_the_rate_per_second": {"r²SCAN": 3.1, "HSE06": 2.6, "DD-PBE0": 2.5, "HISS": 2.0, "HSE06, relaxed": 2.8}, "range_in_decades": 1.0, "H's_rate_over_D's": 3.4}, "400 °C": {"prefactor_THz": 140.0, "log10_of_the_rate_per_second": {"r²SCAN": 5.3, "HSE06": 4.9, "DD-PBE0": 4.8, "HISS": 4.5, "HSE06, relaxed": 5.1}, "range_in_decades": 0.8, "H's_rate_over_D's": 2.6}}}, {"hop": "the proton moves to another O", "saddles_on_the_way": 1, "H_moves_Å": [2.08], "film's_change": {"furthest_move": "In by 0.61 Å", "move_over_0.5_Å": "1 In and 2 O", "bonds_broken": "2 In–O", "bonds_made": "3 In–O"}, "saddle": {"its_unstable_mode_moves_most": "H", "hydrogen": [{"nearest_O_Å": 1.262, "next_O_Å": 1.29, "between_those_O_Å": 2.54, "nearest_O's_metals": "Ga at 1.83 Å (4 O), In at 2.27 Å (6 O), In at 2.53 Å (6 O)", "Bader_charge_e": 0.6}], "atoms_within_3.5_Å_of_the_moving_H_xyz": "H 0.00 0.00 0.00; O 0.71 -0.94 0.45; O -0.62 0.88 -0.70; O -1.97 -0.75 0.82; Ga 1.96 -1.01 -0.89; O 0.61 1.07 2.15; In -1.92 -0.88 -1.57; O 2.34 0.84 -1.05; In 1.00 2.47 -0.51; In -0.81 -2.50 1.13; In -1.35 0.64 2.63; O -1.01 -2.71 -1.03; In 1.56 -0.69 2.82; In -2.20 2.45 -0.71; O -0.61 -0.36 -3.30", "imaginary_wavenumber_cm⁻¹": 1339}, "end": {"hydrogen_is": "a hydroxyl", "hydrogen": [{"nearest_O_Å": 0.983, "next_O_Å": 1.8, "between_those_O_Å": 2.6, "nearest_O's_metals": "Ga at 1.87 Å (4 O), In at 2.32 Å (6 O), In at 2.46 Å (6 O)", "Bader_charge_e": 0.61}]}, "end_over_the_start_eV": {"r²SCAN": 0.48, "HSE06": 0.5, "DD-PBE0": 0.5, "HISS": 0.51}, "barrier_eV": {"r²SCAN": 1.21, "HSE06": 1.31, "DD-PBE0": 1.33, "HISS": 1.41, "HSE06, relaxed": 1.33}, "barrier's_range_across_methods": {"eV": 0.2, "percent_of_their_mean": 15}, "zero-point_change_eV": -0.15, "rates": {"100 °C": {"prefactor_THz": 5200.0, "log10_of_the_rate_per_second": {"r²SCAN": -0.6, "HSE06": -2.0, "DD-PBE0": -2.2, "HISS": -3.3, "HSE06, relaxed": -2.3}, "range_in_decades": 2.7, "H's_rate_over_D's": 8.7}, "250 °C": {"prefactor_THz": 730.0, "log10_of_the_rate_per_second": {"r²SCAN": 3.3, "HSE06": 2.2, "DD-PBE0": 2.1, "HISS": 1.3, "HSE06, relaxed": 2.0}, "range_in_decades": 2.0, "H's_rate_over_D's": 3.7}, "400 °C": {"prefactor_THz": 320.0, "log10_of_the_rate_per_second": {"r²SCAN": 5.5, "HSE06": 4.7, "DD-PBE0": 4.6, "HISS": 4.0, "HSE06, relaxed": 4.5}, "range_in_decades": 1.5, "H's_rate_over_D's": 2.7}}, "notes": ["At the end, relaxing in HSE06 led to another structure, with a move of 0.6 Å, so that has no value."]}, {"hop": "the proton moves to another O", "saddles_on_the_way": 2, "H_moves_Å": [2.07], "film's_change": {"furthest_move": "O by 0.67 Å", "move_over_0.5_Å": "2 O", "bonds_broken": "2 In–O and 1 Ga–O", "bonds_made": "2 In–O and 1 Ga–O"}, "saddle": {"its_unstable_mode_moves_most": "H", "hydrogen": [{"nearest_O_Å": 1.198, "next_O_Å": 1.34, "between_those_O_Å": 2.52, "nearest_O's_metals": "Ga at 1.90 Å (4 O), Ga at 2.05 Å (5 O), In at 2.54 Å (6 O)", "Bader_charge_e": 0.6}], "atoms_within_3.5_Å_of_the_moving_H_xyz": "H 0.00 0.00 0.00; O -0.40 0.64 0.93; O 0.54 -0.42 -1.16; In -0.55 1.29 -1.88; O 1.05 2.15 -0.79; O -0.11 -2.61 0.24; In 0.35 -1.40 2.24; Ga 0.66 2.39 1.02; Ga -2.05 0.41 1.85; In 2.57 0.61 -1.12; O 2.26 -0.87 1.66; O -1.74 -1.43 2.00; O -2.54 0.96 -1.52; In -0.09 -2.41 -2.04; Ga -1.90 -2.76 0.48; O 1.84 1.79 2.35", "imaginary_wavenumber_cm⁻¹": 1140}, "end": {"hydrogen_is": "a hydroxyl", "hydrogen": [{"nearest_O_Å": 0.97, "next_O_Å": 2.25, "between_those_O_Å": 2.62, "nearest_O's_metals": "Ga at 1.94 Å (5 O), Ga at 2.06 Å (5 O), In at 2.50 Å (6 O)", "Bader_charge_e": 0.57}]}, "end_over_the_start_eV": {"r²SCAN": 0.85, "HSE06": 0.86, "DD-PBE0": 0.85, "HISS": 0.81, "HSE06, relaxed": 0.85}, "barrier_eV": {"r²SCAN": 1.26, "HSE06": 1.28, "DD-PBE0": 1.27, "HISS": 1.21, "HSE06, relaxed": 1.29}, "barrier's_range_across_methods": {"eV": 0.09, "percent_of_their_mean": 7}, "zero-point_change_eV": -0.09, "rates": {"100 °C": {"prefactor_THz": 150.0, "log10_of_the_rate_per_second": {"r²SCAN": -2.9, "HSE06": -3.1, "DD-PBE0": -3.0, "HISS": -2.1, "HSE06, relaxed": -3.3}, "range_in_decades": 1.2, "H's_rate_over_D's": 5.9}, "250 °C": {"prefactor_THz": 41.0, "log10_of_the_rate_per_second": {"r²SCAN": 1.4, "HSE06": 1.3, "DD-PBE0": 1.4, "HISS": 2.0, "HSE06, relaxed": 1.2}, "range_in_decades": 0.8, "H's_rate_over_D's": 3.3}, "400 °C": {"prefactor_THz": 22.0, "log10_of_the_rate_per_second": {"r²SCAN": 3.9, "HSE06": 3.8, "DD-PBE0": 3.8, "HISS": 4.3, "HSE06, relaxed": 3.7}, "range_in_decades": 0.7, "H's_rate_over_D's": 2.5}}}]}, {"charge": "−1", "start": {"hydrogen_is": "H on metal", "hydrogen": [{"nearest_O_Å": 2.423, "its_metals": "Ga at 1.61 Å (3 O), Ga at 1.97 Å (5 O)", "Bader_charge_e": -0.45}]}, "search": "22 relaxations at neighbouring places, 10 NEBs and 14 saddles", "ionising": "It can give electrons to the conduction band, as it becomes a hydroxyl. In r²SCAN the lowest such way found has its top 1.10 eV over the start. That is only an upper bound, and has no rate, since the band lies well over its true edge at this k-point.", "hops": [{"hop": "H moves among the metals", "saddles_on_the_way": 1, "H_moves_Å": [4.77], "film's_change": {"furthest_move": "O by 0.98 Å", "move_over_0.5_Å": "4 O and 1 Ga", "bonds_broken": "5 In–O", "bonds_made": "1 In–O and 2 Ga–O"}, "saddle": {"its_unstable_mode_moves_most": "H", "hydrogen": [{"nearest_O_Å": 2.25, "its_metals": "In at 1.78 Å (5 O), In at 2.30 Å (5 O)", "Bader_charge_e": -0.36}], "atoms_within_3.5_Å_of_the_moving_H_xyz": "H 0.00 0.00 0.00; In 0.83 1.52 -0.38; O -1.19 1.20 -1.49; O 2.15 -0.09 0.75; In 1.24 -1.76 -0.80; Ga 0.86 -0.66 2.11; O -1.02 0.00 2.20; O 0.60 -2.28 1.09; O 0.30 -0.98 -2.49; Ga -2.67 -0.80 1.76; Ga -1.15 0.04 -3.11; In -3.24 0.96 -0.92", "imaginary_wavenumber_cm⁻¹": 159}, "end": {"hydrogen_is": "H on metal", "hydrogen": [{"nearest_O_Å": 2.402, "its_metals": "In at 1.85 Å (5 O), In at 1.88 Å (4 O)", "Bader_charge_e": -0.42}]}, "end_over_the_start_eV": {"r²SCAN": 0.43, "HSE06": 0.33, "DD-PBE0": 0.33, "HISS": 0.29, "HSE06, relaxed": 0.33}, "barrier_eV": {"r²SCAN": 1.1, "HSE06": 0.96, "DD-PBE0": 0.96, "HISS": 0.96, "HSE06, relaxed": 0.95}, "barrier's_range_across_methods": {"eV": 0.14, "percent_of_their_mean": 14}, "zero-point_change_eV": 0.0, "rates": {"100 °C": {"prefactor_THz": 2.5, "log10_of_the_rate_per_second": {"r²SCAN": -2.4, "HSE06": -0.5, "DD-PBE0": -0.5, "HISS": -0.6, "HSE06, relaxed": -0.5}, "range_in_decades": 1.9, "H's_rate_over_D's": 1.3}, "250 °C": {"prefactor_THz": 2.4, "log10_of_the_rate_per_second": {"r²SCAN": 1.8, "HSE06": 3.2, "DD-PBE0": 3.2, "HISS": 3.1, "HSE06, relaxed": 3.2}, "range_in_decades": 1.4, "H's_rate_over_D's": 1.2}, "400 °C": {"prefactor_THz": 2.4, "log10_of_the_rate_per_second": {"r²SCAN": 4.2, "HSE06": 5.2, "DD-PBE0": 5.2, "HISS": 5.2, "HSE06, relaxed": 5.2}, "range_in_decades": 1.1, "H's_rate_over_D's": 1.2}}}, {"hop": "H moves among the metals", "saddles_on_the_way": 1, "H_moves_Å": [3.98], "film's_change": {"furthest_move": "O by 1.63 Å", "move_over_0.5_Å": "4 O", "bonds_broken": "2 In–O", "bonds_made": "1 Ga–O"}, "saddle": {"its_unstable_mode_moves_most": "H", "hydrogen": [{"nearest_O_Å": 2.305, "its_metals": "In at 1.82 Å (6 O), Ga at 2.07 Å (4 O)", "Bader_charge_e": -0.35}], "atoms_within_3.5_Å_of_the_moving_H_xyz": "H 0.00 0.00 0.00; In 0.25 1.76 -0.41; Ga 1.34 -1.45 -0.61; O 2.10 0.37 -0.88; O -1.75 0.74 -1.31; O 0.52 -2.09 0.89; O -0.06 0.44 2.51; O -2.48 -1.23 0.81; In -2.53 -1.24 -1.50; O 0.40 1.73 -2.67; O 1.67 2.51 1.24; In 0.93 -1.36 2.89; In -2.04 0.06 2.78", "imaginary_wavenumber_cm⁻¹": 356}, "end": {"hydrogen_is": "H on metal", "hydrogen": [{"nearest_O_Å": 2.567, "its_metals": "In at 1.95 Å (6 O), In at 1.97 Å (6 O)", "Bader_charge_e": -0.46}]}, "end_over_the_start_eV": {"r²SCAN": 0.48, "HSE06": 0.41, "DD-PBE0": 0.4, "HISS": 0.39}, "barrier_eV": {"r²SCAN": 1.63, "HSE06": 1.57, "DD-PBE0": 1.58, "HISS": 1.65, "HSE06, relaxed": 1.56}, "barrier's_range_across_methods": {"eV": 0.09, "percent_of_their_mean": 6}, "zero-point_change_eV": -0.03, "rates": {"100 °C": {"prefactor_THz": 12.0, "log10_of_the_rate_per_second": {"r²SCAN": -9.0, "HSE06": -8.1, "DD-PBE0": -8.3, "HISS": -9.3, "HSE06, relaxed": -8.0}, "range_in_decades": 1.2, "H's_rate_over_D's": 1.6}, "250 °C": {"prefactor_THz": 9.3, "log10_of_the_rate_per_second": {"r²SCAN": -2.8, "HSE06": -2.2, "DD-PBE0": -2.3, "HISS": -3.0, "HSE06, relaxed": -2.1}, "range_in_decades": 0.9, "H's_rate_over_D's": 1.4}, "400 °C": {"prefactor_THz": 8.3, "log10_of_the_rate_per_second": {"r²SCAN": 0.7, "HSE06": 1.2, "DD-PBE0": 1.1, "HISS": 0.5, "HSE06, relaxed": 1.2}, "range_in_decades": 0.7, "H's_rate_over_D's": 1.3}}, "notes": ["At the end, relaxing in HSE06 led to another structure, with a move of 1.1 Å, so that has no value."]}]}], "note_on_the_runs": "A run of rough relaxations has up to four, with the time of all and the steps of the longest.", "run_times": ["rough r²SCAN relaxations of a search, in our DFT code, 10 runs (181 atoms): 160 to 674 s each on 8 vCPUs (AMD EPYC, Intel Xeon).", "rough r²SCAN bands, with their saddles and descents, in our DFT code, 41 runs (181 atoms): 187 to 4,727 s each on 8 vCPUs (AMD EPYC, Intel Xeon).", "r²SCAN saddle search and single point, in our DFT code, 6 runs (181 atoms): 353 to 580 s each on 8 vCPUs (AMD EPYC, Intel Xeon).", "single points in HSE06, DD-PBE0, HISS, with the search for lower states, in our DFT code, 10 runs (181 atoms): 40 to 58 s each on one H200.", "HSE06 saddle search and single point, in our DFT code, 5 runs (181 atoms): 31 to 59 s each on one H200.", "r²SCAN relaxation and single point, in our DFT code, 5 runs (181 atoms): 250 to 382 s each on 8 vCPUs (AMD EPYC).", "HSE06 relaxation and single point, in our DFT code, 5 runs (181 atoms): 22 to 31 s each on one H200.", "the whole cell's rough r²SCAN force constants, by finite differences, in our DFT code, 7 runs (181 atoms): 186 to 231 s each on one H200."]}